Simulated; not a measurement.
{"formula": "Ba6RhAu2Zn", "space_group": "R3", "property": "orbital make-up of the electronic states", "method": {"name": "r²SCAN, with Löwdin's projections of the states", "program": "our DFT code", "known_error": "In our tests on 61 crystals, our DFT code and VASP agreed within 0.05 eV on a centre and 1 point on a share nine times in ten, but another choice of orbitals often changes a share by 10 to 60% of itself, and typically moves a centre by 0.1 eV, or by 0.3 for an early metal's d and 0.7 for a metal's p."}, "notes": ["Our DFT code projects the states on free atoms' orbitals, made orthogonal by Löwdin's method, and our own script averages over energy, so counts and shares are approximate.", "The values leave out spin–orbit coupling.", "The remaining notes are on the crystal's structure and ground state.", "r²SCAN can give a metal moments that are too large, or that the real one lacks, and can choose the wrong order."], "caution": "The crystal's structure or ground state is in some doubt; see the notes after the results.", "values": {"filled_shells": null, "shares_at_the_fermi_level_percent": null}, "structure": {"cell": {"a": 8.14, "c": 21.587}, "sites": [["Ba", "9b", 0.0073, 0.6653, 0], ["Ba", "9b", 0.0138, 0.3867, 0.1769], ["Rh", "3a", 0, 0, 0.6076], ["Au", "3a", 0, 0, 0.2312], ["Au", "3a", 0, 0, 0.7471], ["Zn", "3a", 0, 0, 0.1105]], "relaxed_in": "r²SCAN", "starting_structure": "a calculated one from the Alexandria database"}, "ground_state": {"method": "r²SCAN", "program": "our DFT code", "energy_above_hull_meV_per_atom": 77, "magnetic_order": "ferromagnetic", "kind_of_order_is_decided_in_this_method": false}, "notes_on_the_results": {"notes": ["A run for this analysis departs from the ground state's: a moment differs by 0.33 μB. So one of the two isn't converged, or they are in different states. For that reason its figures, which follow, don't count as the crystal's values. Filled states per atom, of the shells that this analysis covers, with their centre, and in brackets their mean energies around the 10% and the 90% mark: Ba 5p, 6.0 electrons at −14.24 eV (−14.46 to −14.06); Rh 4d, 9.1 electrons at −1.68 eV (−1.85 to −1.37); Au 5d, 9.8 electrons at −4.63 eV (−4.81 to −4.48); Zn 3d, 10.0 electrons at −7.38 eV (−7.52 to −7.32). Energies are from the Fermi level, and states are counted down to −12 eV, or −17 for Ba 5p and Zn 3d. A shell may have gaps between its marks, and a little weight in a distant band can pull either one far out.", "A run for this analysis departs from the ground state's: a moment differs by 0.33 μB. So one of the two isn't converged, or they are in different states. For that reason its figures, which follow, don't count as the crystal's values. States at the Fermi level, per eV and per atom of each element: Ba 5d 0.550, Rh 4d 0.113, Au 5d 0.026 and Zn 3d 0.003. So the states there are 66% Ba 5d, 2% Rh 4d, 1% Au 5d and 31% in other orbitals. The d shell of Ba is wide enough to take in part of its neighbours' states, so its share can be too high. All the states, of both spins, per eV and atom: 0.503 at the Fermi level. Below it they average 0.868 over 0.3 eV and 0.596 over 1.5 eV, and above it 0.523 and 1.080. Within 1.5 eV of the Fermi level, and averaged over about 0.1 eV, that density is highest (1.49) at +1.40 eV. It is lowest (0.37) at −1.15 eV.", "The remaining notes are on the crystal's structure and ground state.", "The magnetic order is undecided, since a rougher run with opposed spins, which are slight within the atomic spheres, ended near or below parallel spins and wasn't followed up."]}, "run_times": {"this_property": ["Our DFT code, r²SCAN single point with density of states, 8 runs (10 atoms, 10×10×10 k-mesh for the density of states, spin-polarised): from 3.5 min to 16 min (both of those: 8×8×8 k-mesh) on 16 vCPUs, summing to 66 min.", "Of these, the runs added for the analysis of the shells (methods run: r²SCAN) used 11 vCPU-hours.", "Of these, the runs added for the analysis of the Fermi level (methods run: r²SCAN) used 7.0 vCPU-hours.", "A calculation may also rest on runs that weren't added for it."]}}